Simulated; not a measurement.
{"formula": "Fe5Ir3", "space_group": "Cmmm", "property": "Mössbauer parameters", "of": {"nucleus": "193Ir"}, "method": {"name": "r²SCAN", "program": "dft", "known_error": "These runs use the DFT code's usual PAW data, as the ground state did."}, "notes": ["The hyperfine field rests on the calculated magnetic order, leaves out its orbital and dipolar parts, which can be as large, and isn't given as a value. It has hardly been tested at this nucleus, and may be several times off.", "Spin–orbit coupling is left out, which can move the gradients at and beside Ir. In our tests it moved some heavy elements' by next to nothing, and Bi's in Bi₂Se₃ by over half.", "The gradients are those of the magnetic state, whose order, uneven filling of the orbitals or slight distortion can give a site a gradient or an asymmetry that the structure's symmetry forbids.", "Where the asymmetry is near 1, the signs and Vzz's axis say little.", "The remaining notes are on the crystal's structure and ground state.", "r²SCAN puts the magnetic metals Cr, Fe and Co too low in energy beside many of their compounds, so one that has been made can seem unstable, most of all where that element is among its competing phases.", "The magnetic orders were compared without spin–orbit coupling, which is strong on Ir, and can change which is lowest.", "r²SCAN can give a metal moments that are too large, or that the real one lacks, and can choose the wrong order."], "caution": "The crystal's structure or ground state is in some doubt; see the notes after the results.", "structure": {"cell": {"a": 5.947, "b": 8.428, "c": 4.215}, "sites": [["Fe", "2a", 0, 0, 0], ["Fe", "4e", 0.25, 0.25, 0], ["Fe", "4h", 0.2424, 0, 0.5], ["Ir", "2b", 0.5, 0, 0], ["Ir", "4j", 0, 0.251, 0.5]], "relaxed_in": "r²SCAN", "starting_structure": "a calculated one from the Alexandria database"}, "values": {"sites": {"Ir1": {"isomer_shift_mm_per_s": 0.09, "quadrupole_splitting_mm_per_s": -0.68, "Vzz_1e21_V_per_m2": -3.83, "asymmetry": 0.96, "Vzz_axis": "along a", "contact_hyperfine_field_T": null}, "Ir2": {"isomer_shift_mm_per_s": 0.2, "quadrupole_splitting_mm_per_s": 0.4, "Vzz_1e21_V_per_m2": 2.6, "asymmetry": 0.17, "Vzz_axis": "along a", "contact_hyperfine_field_T": null}}, "mean_isomer_shift_mm_per_s": 0.17}, "ground_state": {"method": "r²SCAN", "program": "dft", "energy_above_hull_meV_per_atom": 11, "magnetic_order": "ferromagnetic"}, "notes_on_the_results": {"notes": ["The parameters are for atoms at rest. Velocities are for the γ ray of 73 keV. The splitting has the sign of eQVzz, for the ground level's tabulated quadrupole moment Q of +751 mb (Stone, IAEA, INDC(NDS)-0833, 2021). A site's number counts its element's sites in the structure's order.", "At Ir1 the calculation gives a contact hyperfine field of −177.3 T, counted as positive along the crystal's net spin moment.", "At Ir2 the calculation gives a contact hyperfine field of −170.2 T, counted as positive along the crystal's net spin moment.", "By Löwdin's projections in the DFT code, Ir1's d orbitals hold 8.16 electrons, and dxy + dx²−y² − (dxz + dyz)/2 − dz² is −0.04, with z along the axis of Vzz; Ir2's d orbitals hold 8.15 electrons, and dxy + dx²−y² − (dxz + dyz)/2 − dz² is +0.03, with z along the axis of Vzz. These counts move charge from anions to cations, so they compare only between sites with like neighbours, and to about 0.03 electron. A positive imbalance makes Vzz more positive, but uneven p orbitals, which aren't counted, often outweigh it.", "The isomer shift is against Ir metal, from the density at the nucleus by a straight line that is fitted to the measured shifts of 7 sites. So few sites make the known error itself unsure, and five of them are complex ions, which we calculated in salts of our own choice.", "The remaining notes are on the crystal's structure and ground state.", "The crystal's relaxation moved far from the starting structure."]}, "run_times": {"this_property": ["r²SCAN single point with electric field gradients (8 atoms, 3,920 k-points, spin-polarised): 2.8 min on 16 vCPUs (Intel Xeon).", "r²SCAN single point with electric field gradients on a coarser k-mesh as a check (8 atoms, 1,728 k-points, spin-polarised): 72 s on 16 vCPUs (Intel Xeon).", "r²SCAN single point (8 atoms, 900 k-points, spin-polarised): 42 s on 16 vCPUs (AMD EPYC).", "Together these used 75 vCPU-minutes."]}}